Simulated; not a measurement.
{"formula": "BaCrF7", "space_group": "P2_1/c", "property": "electric field gradients and quadrupole couplings", "method": {"name": "r²SCAN+U (U = 1 eV on Cr)", "program": "dft", "known_error": "In our tests on 74 crystals, none a known magnet or with a U, 83 quadrupole couplings lay typically 10% from the measured ones, but small ones can be far off, and in four salts with nearly degenerate d orbitals Fe's Mössbauer splittings were mostly 1.6 to 3 times too large."}, "notes": ["The gradients are for atoms at rest. Vzz is the tensor's principal value of largest size. A coupling is the size of eQVzz/h, for the isotope's tabulated quadrupole moment Q (Stone, IAEA, INDC(NDS)-0833, 2021). A site's number counts its element's sites in the structure's order.", "The gradients are those of the magnetic state, whose order, uneven filling of the orbitals or slight distortion can give a site a gradient or an asymmetry that the structure's symmetry forbids. Where it makes a site's atoms differ, the largest is given. An NQR line leaves out the hyperfine field of that order, which would split it.", "The remaining notes are on the crystal's structure and ground state.", "r²SCAN+U can choose the wrong magnetic order, or give one to a crystal that really has none."], "caution": "The crystal's structure or ground state is in some doubt; see the notes after the results.", "values": {"sites": {"Ba": {"Vzz_1e21_V_per_m2": -7.61, "asymmetry": 0.44, "Vzz_axis": "at 16° to its shortest bond (to F)", "isotope": "137Ba", "quadrupole_coupling_size_MHz": 43.4, "highest_NQR_line_MHz": 22.4}, "Cr": {"Vzz_1e21_V_per_m2": 8.52, "asymmetry": 0.54, "isotope": "53Cr", "quadrupole_coupling_size_MHz": 30.9, "highest_NQR_line_MHz": 16.2}, "F1": {"Vzz_1e21_V_per_m2": 8.55, "asymmetry": 0.15}, "F2": {"Vzz_1e21_V_per_m2": 25.0, "asymmetry": 0.2}, "F3": {"Vzz_1e21_V_per_m2": 9.79, "asymmetry": 0.7}, "F4": {"Vzz_1e21_V_per_m2": 9.92, "asymmetry": 0.32}, "F5": {"Vzz_1e21_V_per_m2": 9.88, "asymmetry": 0.36}, "F6": {"Vzz_1e21_V_per_m2": 8.72, "asymmetry": 0.3}, "F7": {"Vzz_1e21_V_per_m2": 9.49, "asymmetry": 0.09}}}, "structure": {"cell": {"a": 5.332, "b": 9.785, "c": 9.811, "beta": 93.68}, "sites": [["Ba", "4e", 0.2463, 0.2091, 0.0022], ["Cr", "4e", 0.317, 0.6052, 0.1922], ["F", "4e", 0.044, 0.6877, 0.2488], ["F", "4e", 0.0979, 0.5329, 0.5816], ["F", "4e", 0.1558, 0.0458, 0.6392], ["F", "4e", 0.2459, 0.6893, 0.0277], ["F", "4e", 0.396, 0.5347, 0.3599], ["F", "4e", 0.4035, 0.0431, 0.3723], ["F", "4e", 0.5053, 0.7444, 0.7456]], "relaxed_in": "r²SCAN+U (U = 1 eV on Cr)", "starting_structure": "a calculated one from the Materials Project"}, "ground_state": {"method": "r²SCAN+U", "program": "dft", "energy_above_hull_meV_per_atom": 16, "magnetic_order": "ferromagnetic", "kind_of_order_is_decided_in_this_method": false}, "notes_on_the_results": {"notes": ["At Cr, F1, F2, F3, F4, F5, F6 and F7, a coarser mesh of k-points may change the gradient by up to a quarter, or by 0.04 × 10²¹ V/m² where it is small.", "The remaining notes are on the crystal's structure and ground state.", "The magnetic order is undecided, since the lowest states are too close to rank with confidence.", "The electrons with a U may settle in several states, and this is the lowest that a search found in this cell.", "The ground state's Fermi level lies less than 0.1 eV above a gap of about 0.3 eV, with 2 electrons between them for every 36 atoms, and less than 0.1 eV below a gap of about 0.6 eV, with 2 holes between them for every 36 atoms.", "The crystal comes out as a metal with its U, which suits insulators: a U favours moments, and an order of charges or orbitals that would open a gap can be missed."]}, "run_times": {"this_property": ["r²SCAN+U single point with electric field gradients, 4 runs (36 atoms, spin-polarised): from 2.4 min (108 k-points) to 5.5 min (224 k-points) on 16 vCPUs (AMD EPYC), summing to 15 min."]}}